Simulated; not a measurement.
{"formula": "Na2Ba6Mn2Ru2O17", "space_group": "P6_3/mmc", "property": "band gap and magnetic moments under pressure", "method": {"name": "r²SCAN+U (U = 1.7 eV on Mn), from cells of slightly less and more volume with the shape and atoms relaxed, at 0 K", "program": "dft", "known_error": "In our tests of r²SCAN on nine mostly stiff crystals without moments, the gap's dE/d ln V was on average 1.0 eV from the measured one and its dE/dP 7 meV per GPa, though a soft crystal's error per GPa can be many times that, and those tests say nothing of a magnet's slopes."}, "notes": ["The remaining notes are on the crystal's structure and ground state.", "r²SCAN+U can choose the wrong magnetic order, or give one to a crystal that really has none."], "caution": "Some of these results are doubtful; see the notes after them.", "values": {"gap_slope_with_pressure_meV_per_GPa": -11.7, "gap_slope_with_log_volume_eV": 0.94, "least_direct_gap_slope_with_log_volume_eV": 0.86, "log_moment_slope_with_log_volume": 0.27, "hydrostatic_bulk_modulus_GPa": 80.0}, "structure": {"cell": {"a": 5.829, "c": 29.61}, "sites": [["Na", "4e", 0, 0, 0.1245], ["Ba", "2a", 0, 0, 0], ["Ba", "2b", 0, 0, 0.25], ["Ba", "4f", "1/3", "2/3", 0.0924], ["Ba", "4f", "1/3", "2/3", 0.6784], ["Mn", "4f", "1/3", "2/3", 0.5524], ["Ru", "4f", "1/3", "2/3", 0.2046], ["O", "4f", "1/3", "2/3", 0.0039], ["O", "6h", 0.4876, 0.9752, 0.25], ["O", "12k", 0.1774, 0.3548, 0.1701], ["O", "12k", 0.1769, 0.3538, 0.5734]], "relaxed_in": "r²SCAN+U (U = 1.7 eV on Mn)", "starting_structure": "a measured one from the Crystallography Open Database"}, "ground_state": {"method": "r²SCAN+U", "program": "dft", "energy_above_hull_meV_per_atom": 0, "band_gap_eV": 1.54, "magnetic_order": "antiferromagnetic"}, "notes_on_the_results": {"notes": ["With 2% less and more volume (steps of 0.02 in ln V), and the shape and atoms relaxed, in the same magnetic order, the pressure changes by +1.68 and −1.52 GPa, which is a bulk modulus of 80.0 GPa. Each 1% of volume changes a by 0.36% and c by 0.29%.", "The r²SCAN+U gap changes by −19 meV when squeezed and by +18 meV when stretched, so dE/d ln V is 0.94 eV and dE/dP is −11.7 meV per GPa.", "The least direct gap changes by −18 meV when squeezed and by +17 meV when stretched, so its dE/d ln V is 0.86 eV and its dE/dP is −10.8 meV per GPa.", "The integral of the spin density's size, which is 0.35 μB per atom, changes by −0.58% when squeezed and by +0.50% when stretched, so d ln m/d ln V is 0.27.", "A slope of under 1 eV in the volume is within the method's error, so even its sign is unsure.", "The remaining notes are on the crystal's structure and ground state.", "The crystal has moments on Ru, which has no U, and in our tests on such compounds the gap in r²SCAN+U was typically a third of HSE06's.", "The ground state leaves out spin–orbit coupling, which is strong on Ru, and can change or remove the moments, and with them the order and any gap."]}, "run_times": {"this_property": ["r²SCAN+U relaxation in a fixed cell, 6 runs (116 atoms, 24 k-points, spin-polarised): from 4.2 min to 5.9 min (both of those: 5 steps) on 16 vCPUs (Intel Xeon), summing to 28 min.", "r²SCAN+U single point with band energies, 3 runs (116 atoms, 24 k-points, bands at 35 k-points, spin-polarised): 7.2 to 9.2 min each on 16 vCPUs (Intel Xeon), summing to 24 min.", "Together these used 14 vCPU-hours."]}}